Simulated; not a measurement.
{"formula": "Am3SbO3", "space_group": "C2/m", "property": "plasma frequency and Fermi velocity", "method": {"name": "r²SCAN", "program": "The DFT code and BoltzTraP2 26.3.1", "known_error": "In our tests on 28 metals, its plasma frequencies missed the measured ones by 13% in the median and were mostly too high, most of all in the magnets Fe and FeSn, at 1.7 and 2.6 times the measured."}, "notes": ["BoltzTraP2 interpolated the bands from 1564 irreducible k-points. The sums over the Fermi surface are at 300 K, without spin–orbit coupling. The plasma frequency is Drude's, unscreened. All electrons are taken to have one mean free path λ, which isn't calculated. Correlations that make electrons heavier are left out.", "In reality an actinide's 5f bands are much changed by spin–orbit coupling and by correlation, which are left out, so these figures are only a rough guide wherever those bands reach the Fermi level.", "These are the figures of the magnetic order that is given, and can change much with that order.", "The remaining notes are on the crystal's structure and ground state.", "Nearly all the compounds of Am from which the hull is built are copies of like elements' compounds, so a missing competing phase is likelier than usual.", "A partly filled 5f shell has several states in r²SCAN, and a calculation can end in one that is up to 0.1 eV per atom above the lowest, with another gap and another ranking of the magnetic orders. In our tests, r²SCAN's volumes for metals with moments on americium ran from 4 to 15% too large. In our tests against measurement, r²SCAN bound trivalent americium too weakly, by about 0.8 eV for each Am atom, and tetravalent by 0.4. So it can make americium divalent where it really isn't.", "The ground state's moments on americium are the spins alone, without the orbital moments that spin–orbit coupling brings. In trivalent americium, the usual kind, the orbital moment cancels the spin, so americium may really have no moment.", "DFT can miss strong correlation in the 5f bands of americium, so the real states at the Fermi level may be quite different.", "Without a U, r²SCAN can turn an insulating oxide or halide with moments into a metal.", "r²SCAN can give a metal moments that are too large, or that the real one lacks, and can choose the wrong order."], "caution": "Some of these results are doubtful; see the notes after them.", "structure": {"cell": {"a": 13.753, "b": 3.867, "c": 12.179, "beta": 119.07}, "sites": [["Am", "4i", 0.1196, 0, 0.4396], ["Am", "4i", 0.1277, 0, 0.8999], ["Am", "4i", 0.343, 0, 0.7946], ["Sb", "4i", 0.383, 0, 0.3246], ["O", "4i", 0.0622, 0, 0.1987], ["O", "4i", 0.3076, 0, 0.5944], ["O", "4i", 0.3293, 0, 0.9794]], "relaxed_in": "r²SCAN", "starting_structure": "a guess, made by putting other elements into another crystal's structure, with its cell estimated from like compounds, by learned potentials and a fit to DFT's volumes"}, "values": {"plasma_frequency_eV": 2.04, "rms_fermi_velocity_1e5_m_per_s": 2.24, "resistivity_times_mean_free_path_1e-16_ohm_m2": 45.0, "lowest_plasma_frequency_eV": 0.72, "highest_plasma_frequency_eV": 3.38, "resistivity_times_mean_free_path_along_best_axis_1e-16_ohm_m2": 22.2, "resistivity_times_mean_free_path_along_worst_axis_1e-16_ohm_m2": 94.6, "spin_polarisation_of_current_percent": -55}, "ground_state": {"method": "r²SCAN", "program": "dft", "energy_above_hull_meV_per_atom": 0, "magnetic_order": "ferromagnetic"}, "notes_on_the_results": {"notes": ["The plasma frequency is 3.38 eV along b, 0.75 at 8° from c and 0.72 at 8° from the normal to the bc plane, with a root mean square of 2.04.", "The resistivity times λ is 22.2 × 10⁻¹⁶ Ω m² along b, 91.5 at 14° from [101] and 94.6 at 6° from [10−1], with a harmonic mean of 45.0.", "The mean plasma frequency is 0.97 eV for the majority spin and 1.80 eV for the minority spin, which add in squares. In these sums the two spins have 0.62 and 0.03 states per eV and atom, with root-mean-square velocities of 1.08 and 9.39 × 10⁵ m/s. With one relaxation time, the current's spin polarisation is 55%, in favour of the minority spin.", "Its free electrons move almost only along one direction. Such a metal often opens a gap by a Peierls distortion, which needs a larger cell or less symmetry than the relaxation allows."]}, "run_times": {"this_property": ["r²SCAN single point with band energies, 12 runs (14 atoms, 384 k-points, spin-polarised): from 82 s (bands at 278 k-points) to 4.9 min (bands at 313 k-points) on 16 vCPUs, summing to 33 min.", "BoltzTraP2, band interpolation and Boltzmann transport, 4 runs (14 atoms, 16 bands): from 5 s (216 irreducible k-points) to 14 s (1,564 irreducible k-points) on 4 vCPUs (AMD EPYC), summing to 31 s.", "Together these used 8.9 vCPU-hours."]}}